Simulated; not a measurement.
{"formula": "Mg17Al12", "space_group": "I-43m", "property": "dilute substitutional solute", "of": {"solute": "Sb"}, "method": {"name": "r²SCAN supercell, relaxed in a fixed cell and corrected for its strain", "program": "dft", "known_error": "In pure non-magnetic metals, plain r²SCAN missed 22 measured heats of solution by 0.13 eV on average and up to 0.5, 32 changes of volume by 0.6 Å³ and up to 3.8, with transition metals' the worst, and 18 bindings with a vacancy by 0.07 eV and up to 0.2, and all three heats at saturation were 0.3 to 0.7 eV too high; no compound was checked."}, "notes": ["One atom of Sb took the place of one of Al or Mg in a supercell of 58 atoms that repeats every 10.5 Å, and the atoms were relaxed in the fixed cell. Each of four unlike sites was calculated.", "An element's sites are numbered in the order in which the structure lists them."], "structure": {"cell": {"a": 10.459}, "sites": [["Mg", "2a", 0, 0, 0], ["Mg", "8c", 0.1726, 0.1726, 0.1726], ["Mg", "24g", 0.1432, 0.1432, 0.4592], ["Al", "24g", 0.0907, 0.0907, 0.7237]], "relaxed_in": "r²SCAN", "starting_structure": "a calculated one from the Materials Project"}, "values": {"replaces": "Al", "heat_of_solution_from_its_element_eV": 0.15, "chemical_potential_of_the_replaced_atom_for_that_heat_from_its_element_eV": 0.0, "heat_of_solution_at_saturation_eV": 1.41, "change_of_volume_Å3_per_solute_atom": 11.3}, "ground_state": {"method": "r²SCAN", "program": "dft", "energy_above_hull_meV_per_atom": 1, "magnetic_order": "none"}, "notes_on_the_results": {"notes": ["Its heat of solution on Al is 0.15 eV, counted from rhombohedral Sb (space group R-3m). That is for the growth of the host that favours the solute most, with a chemical potential, counted from the element at 0 K, of 0.00 eV for Al, in equilibrium with solid MgAl₂ from the Materials Project and solid Mg₃Al₂ from OQMD. The heat would be 0.21 eV on Mg3, 0.43 eV on Mg2 and 0.83 eV on Mg1, in the growth that favours each. At saturation the heat on Al is 1.41 eV, with chemical potentials, counted from the elements at 0 K, of −1.25 eV for Sb and 0.00 eV for Al, in equilibrium with solid Mg₃Al₂ from OQMD and solid Mg₃Sb₂ from the Materials Project. That heat depends on how stable solid Mg₃Al₂ really is, for which only a predicted structure was used. The higher the heat at saturation, the less dissolves.", "With the Sb on Al, relaxing moves the nearest atoms: 3 Al by 0.11 Å outwards on average; 8 Mg by 0.08 Å outwards on average. The Sb ends 0.10 Å off the site, and as nearest neighbours has 3 Al at 2.80 to 2.91 Å and 8 Mg at 2.92 to 3.33 Å. By the cell's stress and the host's bulk modulus, each atom of Sb would swell the crystal by 11.3 Å³, or 57% of a mean atom's volume. For the fixed cell's strain, 0.01 eV has been taken off its energy there. This state has no moments, and no run started with one on the solute.", "On Mg3 the Sb would change the volume by +6.4 Å³, and has 5 Al at 2.90 to 3.58 Å and 8 Mg at 3.00 to 3.24 Å. On Mg2 it would change the volume by +5.6 Å³, and has 7 Mg at 3.00 to 3.59 Å and 9 Al at 3.06 to 3.82 Å. On Mg1 it would change the volume by +6.2 Å³, and has 4 Mg at 3.08 Å and 12 Al at 3.22 Å.", "No site between the atoms was calculated. Each cell was relaxed again after the Sb had been pushed 0.3 Å off its place, so that no symmetry could hold it. That gained no more than 0.02 eV. A lower form may still have been missed. Zero-point motion and the entropy of vibrations are left out."]}, "run_times": {"this_property": ["Choice of a supercell: 2 s on 16 vCPUs (AMD EPYC).", "r²SCAN single point, 7 runs: from 13 s (29 atoms, 256 k-points) to 81 s (58 atoms, 128 k-points) on 16 vCPUs (AMD EPYC), summing to 5.0 min.", "r²SCAN relaxation in a fixed cell, 12 runs (58 atoms, 3×3×3 k-mesh): from 17 s (3 steps) to 74 s (5 steps) on 16 vCPUs (AMD EPYC), summing to 9.6 min.", "Together these used 3.9 vCPU-hours.", "Its runs, timed or not, include those on the perfect crystal, but not any shared ones behind its elements' energies and its competing phases."]}}